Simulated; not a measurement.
{"material": "amorphous Ge₂In₂O₇ on GaN", "family": "amorphous insulators on GaN and silicon carbide", "design": {"channel": "GaN", "host": "In", "guest": "Ge", "share": 0.5, "nitrogen": 0}, "what": "one cell of amorphous Ge₂In₂O₇", "formula": "In20Ge20O70", "method": "Quenched from the melt with the learned potential PET-MAD, which also gave the vibrations, and relaxed with its cell in r²SCAN (our DFT code). The gap with vibrations is from one snapshot, so its difference from the gap at rest is noisy. A gap is at Γ. It passes over one filled level for every 20 anions, and up to as many empty ones that are spread over fewer than ten atoms. The optical permittivity is from r²SCAN in VASP.", "check_against_measurements": {"summary": "Barriers for holes were compared with 18 photoemission values from three groups, mostly of simple oxides on GaN. A change of insulator within one group's values was 0.63 eV off, against 1.03 eV for predicting no change, but among the metal oxides alone it was hardly better than predicting no change. Barriers for electrons failed the same check (1.6 eV off, no better than no change), and oxynitrides, the interface's own dipole and the other properties are unchecked.", "properties": {"barrier for holes": {"bar": "missed, with an error in a change of 0.63 eV, where 0.5 was allowed and predicting no change gives 1.03", "least_change_taken_as_resolved": "0.65 eV"}}, "failed": {"barrier for electrons": "an error in a change of 1.63 eV, against a bar of 0.50 and 1.60 for predicting no change"}}, "known_limit": "Against 12 measured cases on GaN and SiC, ten of this method's conduction edges were within about 0.8 eV, as often high as low. MgO's was about 3 eV too low, and that of an oxide of Al and Ti 1.5 eV too high. So a change in the barrier for electrons between insulators was no better than predicting none.", "caveats": ["By our own rule, a cell is partly crystallised if its cations' strongest Bragg peak is over half a perfect crystal's. Glassy ones have 0.15 to 0.4 of it, and some lie between.", "The hybrid's gaps of these glasses can miss those of real films by about 2 eV either way. Silica's is 9.9 eV against a measured 8.9 (Afanas'ev and Stesmans, 2000), and MgO's barriers on GaN are 2.3 eV for holes and 0.1 for electrons, against a measured 1.2 and 2.8 (Supardan and colleagues, 2019)."], "quench_ps": 14.4, "partly_crystallised": false, "density_g_cm3": 5.16, "optical_permittivity_zz": 3.406, "gap_ev": {"r2scan": 2.207, "hse06": 3.316, "dielectric_dependent_pbe0": 4.484, "dielectric_dependent_pbe0_with_vibrations": 4.24}, "cations": {"Ge": {"anions_around": 4.25, "median_bond_angstrom": 1.764}, "In": {"anions_around": 5.45, "median_bond_angstrom": 2.153}}, "largest_force_left_ev_angstrom": 0.034, "structure_from_learned_potential": {"lattice_angstrom": [[11.617, 0.0, 0.0], [0.0, 11.617, 0.0], [0.0, 0.0, 11.617]], "sites_fractional": [["O", 0.8568, 0.3542, 0.759], ["In", 0.867, 0.8416, 0.0867], ["O", 0.4938, 0.8822, 0.9967], ["O", 0.1258, 0.1659, 0.1305], ["O", 0.1277, 0.3317, 0.948], ["In", 0.9848, 0.1894, 0.4173], ["In", 0.6934, 0.4205, 0.7441], ["In", 0.0335, 0.9428, 0.6342], ["In", 0.7857, 0.3469, 0.2312], ["O", 0.0935, 0.3887, 0.4863], ["Ge", 0.5567, 0.0503, 0.3825], ["O", 0.7903, 0.166, 0.199], ["O", 0.942, 0.3498, 0.3315], ["O", 0.1367, 0.7869, 0.4205], ["O", 0.5595, 0.164, 0.4847], ["O", 0.2029, 0.6625, 0.2078], ["Ge", 0.8818, 0.0682, 0.8699], ["O", 0.003, 0.5092, 0.0222], ["O", 0.701, 0.583, 0.6569], ["O", 0.1146, 0.3966, 0.7273], ["Ge", 0.2871, 0.7583, 0.7133], ["Ge", 0.7448, 0.7117, 0.3256], ["Ge", 0.9872, 0.4718, 0.4173], ["O", 0.457, 0.591, 0.2173], ["O", 0.0426, 0.8506, 0.161], ["O", 0.3757, 0.2314, 0.8902], ["O", 0.6058, 0.1554, 0.0054], ["Ge", 0.7854, 0.0226, 0.5007], ["O", 0.2938, 0.994, 0.8786], ["O", 0.347, 0.739, 0.3771], ["In", 0.9164, 0.3755, 0.9298], ["Ge", 0.4557, 0.3663, 0.852], ["O", 0.1656, 0.196, 0.3656], ["O", 0.126, 0.7148, 0.9786], ["O", 0.0828, 0.5975, 0.5785], ["In", 0.5141, 0.61, 0.657], ["O", 0.6887, 0.3573, 0.3824], ["Ge", 0.5651, 0.3113, 0.4542], ["O", 0.3219, 0.411, 0.787], ["O", 0.4467, 0.3442, 0.3601], ["Ge", 0.3566, 0.107, 0.8016], ["O", 0.2435, 0.9753, 0.2884], ["O", 0.5203, 0.0814, 0.2439], ["O", 0.9991, 0.5952, 0.8048], ["In", 0.9445, 0.1452, 0.1082], ["Ge", 0.6153, 0.1395, 0.8611], ["Ge", 0.2044, 0.3201, 0.8242], ["Ge", 0.4741, 0.6625, 0.3479], ["O", 0.9724, 0.9917, 0.7855], ["O", 0.8311, 0.1649, 0.5069], ["O", 0.9334, 0.3289, 0.1108], ["In", 0.5663, 0.764, 0.1026], ["O", 0.0542, 0.1821, 0.5897], ["Ge", 0.6271, 0.4812, 0.0186], ["In", 0.2607, 0.3486, 0.3843], ["O", 0.7579, 0.7138, 0.4731], ["O", 0.5337, 0.5975, 0.4689], ["O", 0.5892, 0.3961, 0.5772], ["O", 0.4814, 0.4176, 0.9985], ["O", 0.9196, 0.7829, 0.6612], ["O", 0.1766, 0.014, 0.546], ["O", 0.0428, 0.5844, 0.3378], ["O", 0.2819, 0.2933, 0.5578], ["In", 0.2213, 0.4812, 0.6065], ["Ge", 0.0259, 0.6802, 0.685], ["O", 0.2651, 0.5324, 0.426], ["O", 0.3291, 0.6216, 0.6604], ["O", 0.2809, 0.8561, 0.0802], ["O", 0.3398, 0.7593, 0.853], ["O", 0.9361, 0.1955, 0.9255], ["In", 0.7421, 0.7689, 0.6408], ["O", 0.58, 0.2773, 0.8007], ["Ge", 0.9994, 0.6393, 0.9498], ["In", 0.2924, 0.9021, 0.4475], ["O", 0.8792, 0.0038, 0.0111], ["O", 0.7652, 0.5644, 0.3043], ["In", 0.9743, 0.339, 0.634], ["O", 0.7457, 0.088, 0.8071], ["O", 0.6969, 0.8865, 0.111], ["O", 0.7008, 0.9971, 0.3767], ["O", 0.8502, 0.8004, 0.2665], ["In", 0.7122, 0.5191, 0.4795], ["O", 0.8827, 0.4667, 0.528], ["O", 0.6257, 0.6278, 0.0157], ["Ge", 0.1582, 0.0899, 0.257], ["O", 0.3483, 0.8579, 0.622], ["In", 0.9993, 0.8712, 0.3398], ["O", 0.5098, 0.0476, 0.7963], ["O", 0.9211, 0.9463, 0.4887], ["O", 0.3598, 0.0964, 0.6491], ["O", 0.7367, 0.4304, 0.9306], ["O", 0.5312, 0.4906, 0.794], ["In", 0.112, 0.3717, 0.1181], ["Ge", 0.163, 0.7716, 0.1131], ["In", 0.6613, 0.057, 0.1384], ["Ge", 0.2151, 0.1594, 0.6029], ["O", 0.8755, 0.7177, 0.9682], ["Ge", 0.3541, 0.8759, 0.9502], ["O", 0.2656, 0.3832, 0.2049], ["O", 0.5701, 0.7802, 0.6873], ["O", 0.0064, 0.0526, 0.2895], ["O", 0.705, 0.9536, 0.6091], ["O", 0.2033, 0.177, 0.7639], ["In", 0.4478, 0.4148, 0.1896], ["Ge", 0.1898, 0.6512, 0.3602], ["O", 0.4711, 0.9529, 0.4594], ["O", 0.6335, 0.4093, 0.1528], ["In", 0.5128, 0.9457, 0.6388], ["O", 0.5953, 0.7527, 0.2894], ["O", 0.1365, 0.7902, 0.7081]]}, "structure_after_r2scan": {"lattice_angstrom": [[11.457, 0.192, -0.077], [0.192, 11.446, 0.013], [-0.077, 0.013, 11.951]], "sites_fractional": [["O", 0.8599, 0.3554, 0.7608], ["In", 0.8651, 0.8388, 0.0912], ["O", 0.4926, 0.8779, 0.9932], ["O", 0.1267, 0.1621, 0.1316], ["O", 0.1282, 0.327, 0.9432], ["In", 0.985, 0.19, 0.4191], ["In", 0.6916, 0.4175, 0.7449], ["In", 0.0309, 0.955, 0.6331], ["In", 0.7868, 0.3559, 0.235], ["O", 0.0961, 0.39, 0.4857], ["Ge", 0.5524, 0.0482, 0.381], ["O", 0.7882, 0.1709, 0.2006], ["O", 0.9419, 0.3515, 0.334], ["O", 0.1362, 0.7873, 0.4209], ["O", 0.5612, 0.1596, 0.4842], ["O", 0.2018, 0.66, 0.2103], ["Ge", 0.8873, 0.0642, 0.8756], ["O", 0.0039, 0.5095, 0.0165], ["O", 0.7018, 0.5808, 0.6544], ["O", 0.1155, 0.3966, 0.7243], ["Ge", 0.288, 0.7613, 0.7106], ["Ge", 0.7482, 0.7064, 0.3274], ["Ge", 0.9861, 0.4745, 0.4164], ["O", 0.4568, 0.5855, 0.2203], ["O", 0.0417, 0.8524, 0.1642], ["O", 0.3698, 0.2345, 0.8859], ["O", 0.6062, 0.1565, 0.0056], ["Ge", 0.7817, 0.0268, 0.4966], ["O", 0.2901, 0.994, 0.8783], ["O", 0.3466, 0.7374, 0.3733], ["In", 0.9152, 0.3763, 0.9311], ["Ge", 0.4558, 0.3708, 0.8503], ["O", 0.1669, 0.1959, 0.363], ["O", 0.1265, 0.7148, 0.9837], ["O", 0.0796, 0.6003, 0.583], ["In", 0.5141, 0.6129, 0.653], ["O", 0.685, 0.3575, 0.3815], ["Ge", 0.5656, 0.3092, 0.4554], ["O", 0.3197, 0.4169, 0.7862], ["O", 0.4459, 0.3423, 0.3611], ["Ge", 0.3573, 0.1042, 0.8034], ["O", 0.2461, 0.9697, 0.2884], ["O", 0.5132, 0.0884, 0.2475], ["O", 0.004, 0.6036, 0.8056], ["In", 0.9411, 0.1453, 0.1101], ["Ge", 0.6165, 0.1344, 0.866], ["Ge", 0.2072, 0.3198, 0.8232], ["Ge", 0.4757, 0.6584, 0.3457], ["O", 0.9861, 0.0025, 0.7872], ["O", 0.8274, 0.1696, 0.5032], ["O", 0.9343, 0.3325, 0.1136], ["In", 0.5662, 0.7667, 0.1065], ["O", 0.0532, 0.1834, 0.588], ["Ge", 0.6242, 0.4777, 0.019], ["In", 0.2604, 0.3482, 0.384], ["O", 0.759, 0.7106, 0.4712], ["O", 0.5348, 0.5967, 0.4679], ["O", 0.5906, 0.3906, 0.5775], ["O", 0.4781, 0.4208, 0.9933], ["O", 0.9162, 0.7924, 0.6623], ["O", 0.1799, 0.0156, 0.5458], ["O", 0.0404, 0.5894, 0.3417], ["O", 0.2859, 0.2898, 0.5556], ["In", 0.2219, 0.48, 0.6058], ["Ge", 0.0264, 0.6868, 0.6869], ["O", 0.2659, 0.5315, 0.4274], ["O", 0.3289, 0.6218, 0.6567], ["O", 0.2823, 0.8514, 0.0769], ["O", 0.3397, 0.7571, 0.8481], ["O", 0.9272, 0.1955, 0.9341], ["In", 0.7408, 0.7694, 0.6343], ["O", 0.5796, 0.2742, 0.8029], ["Ge", 0.9999, 0.6426, 0.9475], ["In", 0.2912, 0.899, 0.4474], ["O", 0.8879, 0.9984, 0.0122], ["O", 0.7734, 0.556, 0.3085], ["In", 0.9735, 0.3438, 0.6344], ["O", 0.7474, 0.0763, 0.8136], ["O", 0.694, 0.8912, 0.1186], ["O", 0.7007, 0.9956, 0.3732], ["O", 0.8516, 0.7934, 0.2669], ["In", 0.7108, 0.515, 0.4822], ["O", 0.8842, 0.4682, 0.5266], ["O", 0.6324, 0.6256, 0.0283], ["Ge", 0.1588, 0.0887, 0.2577], ["O", 0.3492, 0.8559, 0.6178], ["In", 0.9967, 0.8723, 0.3388], ["O", 0.5114, 0.0424, 0.8037], ["O", 0.9226, 0.95, 0.4864], ["O", 0.3673, 0.0933, 0.6538], ["O", 0.7322, 0.4254, 0.9298], ["O", 0.53, 0.4941, 0.7906], ["In", 0.116, 0.3646, 0.1111], ["Ge", 0.1636, 0.7707, 0.1152], ["In", 0.6563, 0.0653, 0.1448], ["Ge", 0.2185, 0.1594, 0.6028], ["O", 0.8725, 0.7229, 0.9665], ["Ge", 0.3507, 0.871, 0.9476], ["O", 0.2663, 0.3797, 0.205], ["O", 0.5696, 0.7842, 0.6822], ["O", 0.0063, 0.0552, 0.2909], ["O", 0.7022, 0.9587, 0.6018], ["O", 0.2053, 0.1763, 0.758], ["In", 0.4474, 0.4088, 0.1914], ["Ge", 0.1901, 0.6513, 0.359], ["O", 0.4693, 0.9515, 0.4571], ["O", 0.6301, 0.4022, 0.1494], ["In", 0.5097, 0.9536, 0.6354], ["O", 0.5961, 0.7477, 0.2888], ["O", 0.1357, 0.7974, 0.7062]]}, "run_times": ["r²SCAN and HSE06 on the channel's crystal in our DFT code (4 atoms): 11 s on 16 vCPUs (Intel Xeon).", "melt, quench and vibrations of the glass with PET-MAD, 6 runs (110 atoms): 1,617 to 2,341 s each on 4 vCPUs (AMD EPYC).", "r²SCAN relaxation of the glass in our DFT code, 6 runs (110 atoms): 145 to 661 s each on 16 vCPUs (AMD EPYC).", "levels of the glass in our DFT code, once with HSE06 and twice with dielectric-dependent PBE0, 6 runs (110 atoms): 272 to 592 s each on 16 vCPUs (AMD EPYC, Intel Xeon).", "melt and quench of the insulator on the channel with PET-MAD, 10 runs (298 atoms): 800 to 2,537 s each on 16 vCPUs (AMD EPYC, Intel Xeon).", "r²SCAN relaxation of the stack in our DFT code, 10 runs (388 atoms): 312 to 782 s each on 16 vCPUs (AMD EPYC, Intel Xeon)."]}